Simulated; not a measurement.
{"formula": "C16H13Cl3N2O3S", "space_group": "P-1", "property": "orbital make-up of the electronic states", "method": {"name": "r²SCAN+rVV10, with Löwdin's projections of the states", "program": "our DFT code", "known_error": "In our tests on 61 crystals, our DFT code and VASP agreed within 0.05 eV on a centre and 1 point on a share nine times in ten, but another choice of orbitals often changes a share by 10 to 60% of itself, and typically moves a centre by 0.1 eV, or by 0.3 for an early metal's d and 0.7 for a metal's p."}, "notes": ["Our DFT code projects the states on free atoms' orbitals, made orthogonal by Löwdin's method, and our own script averages over energy, so counts and shares are approximate.", "A shell's centre is the mean energy of the middle 80% of its filled states, over all its element's atoms, and its marks are the means around their 10% and 90% points. Its count includes its share of the bonds, so a formally empty shell has one too.", "What a shell has below the lowest energy that is counted, as in the 2s bands of N, O and F, is left out, so its count can be short.", "Energies are from the valence-band top, and states are counted down to −12 eV. A shell may have gaps between its marks, so its centre is a mean and needn't be a level. Weight in a distant band can pull a mark far out, and the centre too.", "The shares of the highest filled and the lowest empty state are means over any states that are degenerate with them. Those within 0.3 eV can differ, since a flatter band nearby can outweigh that state.", "The rest of the states lies in shells that aren't named, such as most elements' outer s, or in no orbital, as between the atoms.", "The remaining notes are on the crystal's structure and ground state.", "In a crystal of molecules, the gap in r²SCAN+rVV10 was typically 35 to 45% narrower than by G₀W₀ in our tests."], "values": {"filled_shells": {"C 2p": {"electrons_per_atom": 2.6, "centre_eV": -5.17, "lower_mark_eV": -9.1, "upper_mark_eV": -1.5}, "H 1s": {"electrons_per_atom": 0.7, "centre_eV": -4.84, "lower_mark_eV": -9.4, "upper_mark_eV": -2.1}, "O 2p": {"electrons_per_atom": 4.6, "centre_eV": -3.49, "lower_mark_eV": -7.1, "upper_mark_eV": -0.6}, "N 2p": {"electrons_per_atom": 3.4, "centre_eV": -4.39, "lower_mark_eV": -9.9, "upper_mark_eV": -1.0}, "S 3p": {"electrons_per_atom": 3.8, "centre_eV": -3.13, "lower_mark_eV": -7.4, "upper_mark_eV": -0.9}, "Cl 3p": {"electrons_per_atom": 5.0, "centre_eV": -3.58, "lower_mark_eV": -7.0, "upper_mark_eV": -1.6}}, "shares_within_0.3_eV_of_the_valence_band_top_percent": {"C 2p": 66, "O 2p": 12, "S 3p": 9, "H 1s": 8, "Cl 3p": 2, "N 2p": 1, "the rest": 2}, "shares_within_0.3_eV_of_the_conduction_band_bottom_percent": {"C 2p": 69, "O 2p": 24, "Cl 3p": 3, "S 3p": 1, "the rest": 3}, "shares_of_the_highest_filled_state_percent": {"C 2p": 78, "S 3p": 10, "H 1s": 7, "Cl 3p": 2, "N 2p": 1, "the rest": 2}, "shares_of_the_lowest_empty_state_percent": {"C 2p": 69, "O 2p": 24, "Cl 3p": 2, "N 2p": 1, "S 3p": 1, "the rest": 3}}, "structure": {"cell": {"a": 7.091, "b": 10.073, "c": 12.487, "alpha": 101.48, "beta": 97.78, "gamma": 104.62}, "sites": [["C", "2i", 0.0203, 0.3314, 0.0234], ["C", "2i", 0.1258, 0.8267, 0.1599], ["C", "2i", 0.1389, 0.0536, 0.289], ["C", "2i", 0.1507, 0.4365, 0.1232], ["C", "2i", 0.1631, 0.2839, 0.4382], ["C", "2i", 0.1661, 0.9175, 0.2727], ["C", "2i", 0.1751, 0.1377, 0.3959], ["C", "2i", 0.1989, 0.4391, 0.629], ["C", "2i", 0.2253, 0.0856, 0.4878], ["C", "2i", 0.2277, 0.871, 0.3667], ["C", "2i", 0.2353, 0.1941, 0.5903], ["C", "2i", 0.2545, 0.8207, 0.0876], ["C", "2i", 0.2512, 0.9527, 0.4757], ["C", "2i", 0.3893, 0.5595, 0.6493], ["C", "2i", 0.3892, 0.6781, 0.7463], ["C", "2i", 0.4679, 0.9042, 0.1117], ["H", "2i", 0.0721, 0.4705, 0.5942], ["H", "2i", 0.0872, 0.4231, 0.1965], ["H", "2i", 0.1636, 0.544, 0.1144], ["H", "2i", 0.1762, 0.4131, 0.7079], ["H", "2i", 0.2504, 0.7075, 0.732], ["H", "2i", 0.3001, 0.4239, 0.1349], ["H", "2i", 0.3233, 0.6695, 0.8934], ["H", "2i", 0.4018, 0.5989, 0.5741], ["H", "2i", 0.4833, 1.0127, 0.1041], ["H", "2i", 0.454, 0.1439, 0.9473], ["H", "2i", 0.4591, 0.0912, 0.8044], ["H", "2i", 0.5192, 0.5227, 0.6698], ["H", "2i", 0.487, 0.2283, 0.2488], ["O", "2i", 0.1287, 0.3682, 0.3871], ["O", "2i", 0.2608, 0.1859, 0.6864], ["O", "2i", 0.4087, 0.6328, 0.8464], ["N", "2i", 0.1694, 0.7305, 0.9849], ["N", "2i", 0.2015, 0.3093, 0.5541], ["S", "2i", 0.109, 0.2822, 0.9044], ["Cl", "2i", 0.0536, 0.1103, 0.1764], ["Cl", "2i", 0.2704, 0.7088, 0.3491], ["Cl", "2i", 0.3061, 0.8873, 0.589]], "relaxed_in": "r²SCAN+rVV10", "starting_structure": "a measured one from the Crystallography Open Database"}, "ground_state": {"method": "r²SCAN+rVV10", "program": "our DFT code", "energy_above_hull_meV_per_atom": 282, "magnetic_order": "none"}, "run_times": {"this_property": ["Our DFT code, r²SCAN+rVV10 single point with density of states (76 atoms, 36 k-points, 270-point k-mesh for the density of states): 11 min on 16 vCPUs (Intel Xeon)."]}}